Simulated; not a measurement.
{"formula": "Y2Ru3Ga5", "space_group": "Ibam", "property": "electric field gradients and quadrupole couplings", "method": {"name": "r²SCAN", "program": "dft", "known_error": "In our tests on 74 crystals, none a known magnet or with a U, 83 quadrupole couplings lay typically 10% from the measured ones, but small ones can be far off, and in four salts with nearly degenerate d orbitals Fe's Mössbauer splittings were mostly 1.6 to 3 times too large."}, "notes": ["The gradients are for atoms at rest. Vzz is the tensor's principal value of largest size. A coupling is the size of eQVzz/h, for the isotope's tabulated quadrupole moment Q (Stone, IAEA, INDC(NDS)-0833, 2021). A site's number counts its element's sites in the structure's order.", "The gradients are those of the magnetic state, whose order, uneven filling of the orbitals or slight distortion can give a site a gradient or an asymmetry that the structure's symmetry forbids. Where it makes a site's atoms differ, the largest is given. An NQR line leaves out the hyperfine field of that order, which would split it.", "The remaining notes are on the crystal's structure and ground state.", "r²SCAN can give a metal moments that are too large, or that the real one lacks, and can choose the wrong order."], "caution": "Some of these results are doubtful; see the notes after them.", "structure": {"cell": {"a": 9.674, "b": 12.897, "c": 5.676}, "sites": [["Y", "8j", 0.2286, 0.3562, 0], ["Ru", "4a", 0, 0, 0.25], ["Ru", "8j", 0.0757, 0.6517, 0], ["Ga", "4b", 0.5, 0, 0.25], ["Ga", "8g", 0, 0.2006, 0.25], ["Ga", "8j", 0.1861, 0.0847, 0]], "relaxed_in": "r²SCAN", "starting_structure": "a calculated one from the Open Quantum Materials Database"}, "values": {"sites": {"Y": {"Vzz_1e21_V_per_m2": 7.35, "asymmetry": 0.32}, "Ru1": {"Vzz_1e21_V_per_m2": 2.91, "asymmetry": 0.58, "isotope": "101Ru", "quadrupole_coupling_size_MHz": 32.3, "highest_NQR_line_MHz": 9.17}, "Ru2": {"Vzz_1e21_V_per_m2": 4.69, "asymmetry": 0.15, "isotope": "101Ru", "quadrupole_coupling_size_MHz": 52.1, "highest_NQR_line_MHz": 15.6}, "Ga1": {"Vzz_1e21_V_per_m2": -9.58, "asymmetry": 0.97, "Vzz_axis": "along b", "isotope": "69Ga", "quadrupole_coupling_size_MHz": 39.6, "highest_NQR_line_MHz": 22.7}, "Ga2": {"Vzz_1e21_V_per_m2": -10.1, "asymmetry": 0.99, "isotope": "69Ga", "quadrupole_coupling_size_MHz": 41.9, "highest_NQR_line_MHz": 24.1}, "Ga3": {"Vzz_1e21_V_per_m2": 11.7, "asymmetry": 0.92, "Vzz_axis": "at 82° to its shortest bond (to Ru)", "isotope": "69Ga", "quadrupole_coupling_size_MHz": 48.4, "highest_NQR_line_MHz": 27.4}}}, "ground_state": {"method": "r²SCAN", "program": "dft", "energy_above_hull_meV_per_atom": 11, "magnetic_order": "ferromagnetic", "kind_of_order_is_decided_in_this_method": false}, "notes_on_the_results": {"notes": ["By Löwdin's projections, Ga1's p orbital along the axis of Vzz holds 0.80 electrons, and the two across it 0.68 each on average; Ga2's p orbital along the axis of Vzz holds 0.84 electrons, and the two across it 0.69 each on average; Ga3's p orbital along the axis of Vzz holds 0.63 electrons, and the two across it 0.80 each on average. These counts move charge from anions to cations, so they compare only between sites with like neighbours, and to about 0.03 electron. In our tests an imbalance of under 0.2 electron followed the gradient poorly.", "At Y, Ru1 and Ru2, a coarser mesh of k-points may change the gradient by up to a quarter, or by 0.04 × 10²¹ V/m² where it is small.", "Where the asymmetry is near 1, Vzz's sign and axis say little.", "The remaining notes are on the crystal's structure and ground state.", "The magnetic order is undecided, since the lowest states are too close to rank with confidence.", "The ground state leaves out spin–orbit coupling, which is strong on Ru, and can change or remove the moments, and with them the order and any gap."]}, "run_times": {"this_property": ["r²SCAN single point with electric field gradients, 2 runs (20 atoms, spin-polarised): 79 s (288 k-points) and 2.3 min (576 k-points) on 16 vCPUs (AMD EPYC).", "r²SCAN single point (20 atoms, 324 k-points, spin-polarised): 95 s on 16 vCPUs (AMD EPYC).", "Together these used 83 vCPU-minutes."]}}